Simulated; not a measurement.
{"formula": "BaPtP", "space_group": "P2_13", "property": "plasma frequency and Fermi velocity", "method": {"name": "r²SCAN", "program": "The DFT code and BoltzTraP2 26.3.1", "known_error": "In our tests on 28 metals, its plasma frequencies missed the measured ones by 13% in the median and were mostly too high, most of all in the magnets Fe and FeSn, at 1.7 and 2.6 times the measured."}, "notes": ["BoltzTraP2 interpolated the bands from 48 irreducible k-points. The sums over the Fermi surface are at 300 K, without spin–orbit coupling. The plasma frequency is Drude's, unscreened. All electrons are taken to have one mean free path λ, which isn't calculated. Correlations that make electrons heavier are left out."], "caution": "The crystal's structure or ground state is in some doubt; see the notes after the results.", "values": {"plasma_frequency_eV": 1.67, "rms_fermi_velocity_1e5_m_per_s": 2.93, "resistivity_times_mean_free_path_1e-16_ohm_m2": 55.5}, "structure": {"cell": {"a": 6.57}, "sites": [["Ba", "4a", 0.1117, 0.1117, 0.1117], ["Pt", "4a", 0.4002, 0.4002, 0.4002], ["P", "4a", 0.8344, 0.8344, 0.8344]], "relaxed_in": "r²SCAN", "starting_structure": "a calculated one from the Materials Project"}, "ground_state": {"method": "r²SCAN", "program": "dft", "energy_above_hull_meV_per_atom": 0, "magnetic_order": "none"}, "notes_on_the_results": {"notes": ["The remaining notes are on the crystal's structure and ground state.", "Learned potentials relaxed some other structures of this formula and put them higher, and DFT didn't calculate them, so one may still be lower."]}, "run_times": {"this_property": ["r²SCAN single point with band energies (12 atoms, 250 k-points, bands at 22 k-points): 25 s on 4 vCPUs (AMD EPYC).", "r²SCAN single point with band energies, 2 runs (12 atoms, 250 k-points): 7 s (bands at 48 k-points) and 27 s (bands at 320 k-points) on 16 vCPUs (AMD EPYC).", "BoltzTraP2, band interpolation and Boltzmann transport, 2 runs (12 atoms, 4 bands): 2 s (22 irreducible k-points) and 2 s (48 irreducible k-points) on 4 vCPUs (Intel Xeon).", "Together these used 11 vCPU-minutes."]}}